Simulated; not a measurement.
{"formula": "Mg4NiAg2", "space_group": "R-3m", "property": "Bader charges", "method": {"name": "r²SCAN, with Bader's analysis of the density", "program": "our DFT code", "known_error": "In our tests on over 100 crystals, our DFT code's and VASP's mean charges of an element differed by 0.01 e in the median, and by about 0.3 e at most, in perchlorates, where our DFT code's match a calculation with all the electrons."}, "notes": ["Sites are numbered by element in the order of the structure's list, and are given only where an element's atoms differ by 0.05 e or more.", "A Bader charge is not an oxidation state: in a salt it's usually smaller, and in an alloy it also counts how the atoms share the space.", "Our own script averages the atoms' charges, and gives any maximum of the density on a bond between two like atoms of a non-metal or metalloid to those atoms.", "Electrons between the atoms, as in an electride, count as an atom's unless the density has a maximum there."], "values": {"mean_charges_e": {"Mg": 1.5, "Ni": -1.51, "Ag": -2.25}, "charges_of_unlike_sites_e": {"Mg1": 1.46, "Mg2": 1.54}, "mean_basin_volumes_Å3": {"Mg": 7.1, "Ni": 24.3, "Ag": 38.5}}, "structure": {"cell": {"a": 4.514, "c": 22.059}, "sites": [["Mg", "6c", 0, 0, 0.1253], ["Mg", "6c", 0, 0, 0.3754], ["Ni", "3a", 0, 0, 0], ["Ag", "6c", 0, 0, 0.254]], "relaxed_in": "r²SCAN", "starting_structure": "a calculated one from the Alexandria database"}, "ground_state": {"method": "r²SCAN", "program": "our DFT code", "energy_above_hull_meV_per_atom": 83, "magnetic_order": "none"}, "run_times": {"this_property": ["Our DFT code, r²SCAN single point with Bader charges (7 atoms, 864 k-points): 29 s on 4 vCPUs (Intel Xeon)."]}}